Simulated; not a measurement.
{"formula": "CsNaGa2H8", "space_group": "R-3", "property": "band gap", "method": {"name": "HSE06, without phonons or spin–orbit coupling, but for the values that name the coupling", "program": "dft"}, "notes": ["HSE06's band edges were sought on its k-mesh, at points where the ground state's bands lie at or near their edges, and where its own levels pointed to a narrower gap. So a place that symmetry doesn't fix is usually taken from those bands, and is only rough.", "Coordinates of k are in the reciprocal axes of the conventional cell."], "structure": {"cell": {"a": 5.307, "c": 24.59}, "sites": [["Cs", "3a", 0, 0, 0], ["Na", "3b", 0, 0, 0.5], ["Ga", "6c", 0, 0, 0.2417], ["H", "6c", 0, 0, 0.3066], ["H", "18f", 0.0114, 0.2898, 0.2224]], "relaxed_in": "r²SCAN", "starting_structure": "a calculated one, made by putting other elements into a structure from the Materials Project or the Crystallography Open Database and relaxing it with the learned potential PET-OMat"}, "values": {"band_gap_eV": 6.23, "gap_type": "indirect", "valence_top_at": "near k = (0, 0.17, 0.33)", "conduction_bottom_at": "zone-boundary point k = (0, 0.5, 1)", "least_direct_gap_eV": 6.44, "least_direct_gap_at": "near k = (0.42, −0.41, 0.99)", "band_gap_with_spin_orbit_eV": 6.23}, "ground_state": {"method": "r²SCAN", "program": "dft", "energy_above_hull_meV_per_atom": 5, "band_gap_eV": 5.55, "magnetic_order": "none"}, "notes_on_the_results": {"notes": ["Spin–orbit coupling doesn't change the gap in r²SCAN on this structure, and so is taken not to change HSE06's."], "on_the_method": {"known_error": "In our tests on 19 crystals other than halides to which it gave over 6 eV, HSE06 missed the measured gap, mostly an edge of absorption, by 0.65 eV on average, and was usually too narrow."}}, "run_times": {"this_property": ["HSE06 single point with band energies (12 atoms, 32 k-points, bands at 2 k-points): 10 s on 16 vCPUs (AMD EPYC).", "r²SCAN+SOC single point with band energies (12 atoms, 49 k-points, with a search for the band edges over many further k-points): 8 s on 16 vCPUs (AMD EPYC).", "Together these used 4.8 vCPU-minutes.", "Of these, the runs added for a study of the band edges with spin–orbit coupling (methods run: r²SCAN+SOC) used 2.1 vCPU-minutes.", "A calculation may also rest on runs that weren't added for it."]}}